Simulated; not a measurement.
{"formula": "BeTe", "space_group": "P6_3mc", "property": "point defect", "of": {"defect": "interstitial Be"}, "method": {"name": "DD-RSH-CAM supercell at one k-point, with the atoms held where r²SCAN left them after a search in PBEsol, and corrected for its size", "program": "VASP 6.6.1, with our DFT code for the band gap and the permittivities, and pydefect 0.10.1 for the correction"}, "notes": ["Charges from +2 to −4 were calculated, in a supercell of 48 atoms whose images lie 10.3 Å apart. There, at one mean-value k-point, away from Γ, VASP relaxed 19 defect structures with PBEsol, and then, with r²SCAN, the best at each charge that the defect held. A relaxation stops, often at its first step in the second functional, once it is predicted to gain under 4 meV more in the first or 8 meV in the second, and that gain is counted. One that runs out of steps may have up to 50 meV left. The size correction (after Kumagai and Oba) uses a static permittivity of 7.9 to 8.3 by axis.", "VASP then ran DD-RSH-CAM on six of the defect's structures and on the perfect cell, with the atoms held. Those are the states that were stable in r²SCAN or might become so, and the hybrid hasn't tested any other charge. The valence-band top is the perfect cell's highest level, moved by r²SCAN's step from its k-point to the true top, and the gap of 3.2 eV is DD-RSH-CAM's by our DFT code. These values leave out spin–orbit coupling, which narrows the ground state's gap by 0.29 eV. DD-RSH-CAM's share of exact exchange falls from 100% at short range to 15% at long range, which is the inverse of the crystal's electronic permittivity, and is half way between at 0.4 Å.", "Each charge's spin was chosen at a k-point that splits degenerate levels, and in PBEsol unless another came close there, so a higher one may be the true one. Only the nearest neighbours are listed, so longer bonds may be left out.", "The remaining notes are on the crystal's structure and ground state.", "The gap in r²SCAN is typically 20 to 30% too narrow, by our tests.", "With spin–orbit coupling a gap in r²SCAN is usually too narrow, so it needn't be nearer the real one than the gap without."], "values": {"host_band_gap_eV": 3.15, "stable_charges": [2, 1, 0, -1, -2, -3], "transition_levels": [{"charges": "+2/+1", "above_valence_band_eV": 1.39, "below_conduction_band_eV": 1.76}, {"charges": "+1/0", "above_valence_band_eV": 1.77, "below_conduction_band_eV": 1.38}, {"charges": "0/-1", "above_valence_band_eV": 2.29, "below_conduction_band_eV": 0.86}, {"charges": "-1/-2", "above_valence_band_eV": 2.76, "below_conduction_band_eV": 0.39}, {"charges": "-2/-3", "above_valence_band_eV": 3.09, "below_conduction_band_eV": 0.06}]}, "structure": {"cell": {"a": 3.987, "c": 6.582}, "sites": [["Be", "2b", "1/3", "2/3", 0], ["Te", "2b", "1/3", "2/3", 0.3736]], "relaxed_in": "r²SCAN", "starting_structure": "a calculated one from the Materials Project"}, "ground_state": {"method": "r²SCAN", "program": "our DFT code", "energy_above_hull_meV_per_atom": 6, "magnetic_order": "none"}, "notes_on_the_results": {"notes": ["As the Fermi level rises through the gap, the defect's charge goes from +2 to +1, then 0, then −1, then −2, then −3. (+2/+1) lies 1.39 eV above the valence-band top and 1.76 eV below the conduction-band bottom. (+1/0) lies 1.77 eV above the valence-band top and 1.38 eV below the conduction-band bottom. (0/−1) lies 2.29 eV above the valence-band top and 0.86 eV below the conduction-band bottom. (−1/−2) lies 2.76 eV above the valence-band top and 0.39 eV below the conduction-band bottom. (−2/−3) lies 3.09 eV above the valence-band top and 0.06 eV below the conduction-band bottom.", "Counting from the valence-band top, the study from r²SCAN's energies, in HSE06's gap of 2.9 eV, has (+2/+1) at 1.22 eV; (+1/0) at 1.73 eV; (0/−1) at 2.08 eV; (−1/−2) at 2.70 eV; (−2/−3) at 2.91 eV. That puts (+2/+1) 1.69 eV, (+1/0) 1.18 eV, (0/−1) 0.84 eV, (−1/−2) 0.22 eV and (−2/−3) 0.01 eV below HSE06's conduction-band bottom.", "At a charge of +2, it has 1 Be at 2.14 Å and 4 Te at 2.37 to 2.55 Å. At a charge of +1, with one unpaired electron and 48% of the atoms' spin on one Be, it has 3 Be at 2.34 to 2.46 Å and 3 Te at 2.58 to 2.80 Å. At a charge of 0, it has 3 Be at 2.26 to 2.49 Å and 2 Te at 2.63 to 2.70 Å. At a charge of −1, with one unpaired electron and 70% of the atoms' spin on two Be and two Te, it has 4 Be at 2.08 to 2.37 Å and 2 Te at 2.35 to 2.48 Å, and one Be atom has moved 1.4 Å towards it. At a charge of −2, it has 4 Be at 2.07 to 2.29 Å and 1 Te at 2.31 Å, and one Be atom has moved 1.5 Å towards it.", "That near the conduction-band bottom, and at so high a charge, (−2/−3) may not lie in the gap at all, given the error of the correction for the cell's size. At a charge of −1 or −2 or −3 the defect has more electrons than its kind usually holds. The extra electrons may be trapped on the host's atoms beside it, and no run shows whether they would be lower if trapped far away.", "The remaining notes are on the crystal's structure and ground state.", "The crystal lies 6 meV per atom above another structure of this formula, one from the Materials Project in space group F-43m."], "on_the_method": {"known_error": "This sort of defect wasn't checked systematically, but donors' levels deeper than 0.1 eV were 0.4 eV from measured ones on average, and anion vacancies' 0.2 eV."}}, "run_times": {"this_property": ["Our DFT code, r²SCAN DFPT permittivity and Born charges with their ground state (4 atoms, 144 k-points, 600-point k-mesh for the density and further k-points of its own for the field's response): 29 s on 4 vCPUs (AMD EPYC).", "Our DFT code, RPA@r²SCAN dielectric matrix at one q-point with its ground state (4 atoms, 2×2×2 k-mesh, 813 empty bands, 150 eV screening cutoff): 6 s on 4 vCPUs (AMD EPYC).", "Our DFT code, DD-RSH-CAM single point (4 atoms, 144 k-points): 14 s on 16 vCPUs (AMD EPYC).", "Our DFT code, r²SCAN single point (4 atoms, 144 k-points): 3 s on 4 vCPUs (AMD EPYC).", "Our DFT code, HSE06 single point (4 atoms, 144 k-points): 9 s on 16 vCPUs (AMD EPYC).", "Our DFT code, r²SCAN single point with band energies (4 atoms, 320 k-points, bands at 4 k-points): 8 s on 4 vCPUs (AMD EPYC).", "Our DFT code, r²SCAN DFPT Γ-point phonons, permittivity and Born charges with their ground state (4 atoms, 144 k-points, 600-point k-mesh for the density and further k-points of its own for the field's response): 31 s on 4 vCPUs (AMD EPYC).", "pydefect, finite-size charge corrections, 27 runs: 2 to 3 s each on 4 vCPUs, summing to 65 s.", "Its runs, timed or not, include those on the perfect crystal, and the semilocal search for the defect's structures."]}}